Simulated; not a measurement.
{"formula": "ThSbSe", "space_group": "P4/nmm", "property": "Bader charges", "method": {"name": "r²SCAN+rVV10, with Bader's analysis of the density", "program": "our DFT code", "known_error": "In our tests on over 100 crystals, our DFT code's and VASP's mean charges of an element differed by 0.01 e in the median, and by about 0.3 e at most, in perchlorates, where our DFT code's match a calculation with all the electrons."}, "notes": ["A Bader charge is not an oxidation state: in a salt it's usually smaller, and in an alloy it also counts how the atoms share the space.", "Our own script averages the atoms' charges, and gives any maximum of the density on a bond between two like atoms of a non-metal or metalloid to those atoms.", "Electrons between the atoms, as in an electride, count as an atom's unless the density has a maximum there.", "The values leave out spin–orbit coupling."], "structure": {"origin_choice": 2, "cell": {"a": 4.266, "c": 8.758}, "sites": [["Th", "2c", 0.25, 0.25, 0.2865], ["Sb", "2a", 0.75, 0.25, 0], ["Se", "2c", 0.25, 0.25, 0.6321]], "relaxed_in": "r²SCAN+rVV10", "starting_structure": "a calculated one from the Materials Project"}, "values": {"mean_charges_e": {"Th": 1.93, "Sb": -0.63, "Se": -1.29}, "mean_basin_volumes_Å3": {"Th": 22.7, "Sb": 27.6, "Se": 29.4}}, "ground_state": {"method": "r²SCAN+rVV10", "program": "our DFT code", "energy_above_hull_meV_per_atom": 26, "magnetic_order": "none"}, "run_times": {"this_property": ["Our DFT code, r²SCAN+rVV10 single point with Bader charges (6 atoms, 512 k-points): 15 s on 4 vCPUs (AMD EPYC)."]}}